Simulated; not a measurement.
{"formula": "EuPt4Hg", "space_group": "F-43m", "property": "Mössbauer parameters", "of": {"nucleus": "151Eu"}, "method": {"name": "r²SCAN", "program": "dft", "known_error": "In our tests its isomer shifts missed 26 measured ones by 1.3 mm/s on average, of a range of 14."}, "notes": ["The parameters are for atoms at rest. Velocities are for the γ ray of 21.54 keV.", "The isomer shift is against EuF₃, from the density at the nucleus by a straight line that is fitted to the measured shifts of 26 sites. It spreads the shifts of Eu(II) about half as widely again as they are measured. For Eu(III) it has held only in oxides and a fluoride. Beside Cl and Br, r²SCAN left that ion partly divalent, and its shift 4 mm/s too low. We haven't compared this nucleus's calculated couplings with measured ones.", "Spin–orbit coupling is left out, which can move the gradients at and beside Eu, Pt and Hg. In our tests it moved some heavy elements' by next to nothing, and Bi's in Bi₂Se₃ by over half.", "In a metal, Eu that is really trivalent or of intermediate valence can come out too nearly divalent, with a shift that is several mm/s too low.", "The remaining notes are on the crystal's structure and ground state.", "r²SCAN puts Eu's filled 4f levels too high, which narrows the gap of a compound of divalent Eu or closes it, and its volume can be 5% too small. It also binds trivalent Eu too weakly, by about 0.6 eV for each Eu atom beyond its usual error, in our test against measurement.", "r²SCAN can choose the wrong magnetic order in a metal."], "caution": "Some of these results are doubtful; see the notes after them.", "structure": {"cell": {"a": 7.632}, "sites": [["Eu", "4a", 0, 0, 0], ["Pt", "16e", 0.6245, 0.6245, 0.6245], ["Hg", "4c", 0.25, 0.25, 0.25]], "relaxed_in": "r²SCAN", "starting_structure": "a calculated one from the Open Quantum Materials Database"}, "values": {"sites": {"Eu": {"isomer_shift_mm_per_s": -6.0, "quadrupole_coupling_mm_per_s": null}}}, "ground_state": {"method": "r²SCAN", "program": "dft", "energy_above_hull_meV_per_atom": 0, "magnetic_order": "antiferromagnetic"}, "notes_on_the_results": {"notes": ["At Eu the quadrupole coupling comes out as 1.03 mm/s in size. That isn't given as a value, since a coarser mesh of k-points changes it by 0.49 mm/s.", "No hyperfine field is given, since in our tests at Eu and Gd its contact part was 3 to 8 times the whole measured field.", "The structure's symmetry would allow no gradient at Eu, but the magnetic order, or a distortion too slight to be shown, breaks that symmetry.", "The remaining notes are on the crystal's structure and ground state.", "Spin–orbit coupling takes the ground state's density of states at the Fermi level from 0.87 to 1.05 per eV per atom. So large a change may come from a sharp peak, and is then unreliable."]}, "run_times": {"this_property": ["r²SCAN single point with electric field gradients, 2 runs (12 atoms, spin-polarised): 46 s (864 k-points) and 83 s (500 k-points) on 16 vCPUs."]}}